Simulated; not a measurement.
{"formula": "Sc2Pt2Bi", "space_group": "P4/mbm", "property": "optical response and colour of a metal", "method": {"name": "r²SCAN", "program": "dft", "known_error": "In our tests on 21 metals, its reflectance near 633 nm missed the measured one by 4 percentage points in the median, but by 19 to 28 in copper, TiN and AuAl₂, and in an earlier test by 38 in VN."}, "notes": ["The spectrum is that of independent particles, without local fields or spin–orbit coupling. The free electrons' damping isn't calculated, but taken as 0.1 eV. The transitions between bands are smeared by 0.1 eV, and their lifetimes, which would smooth peaks and dips, are left out.", "A reflectance is a flat surface's at normal incidence, and the colour is that of its mirror reflection in daylight. They and ε are means over polarisations. The film is free-standing and has that mean ε, and the sunlight is AM1.5G. The sphere is far smaller than the wavelength, and a value for a range is a mean over photon energy.", "The lowest plasmon is taken as the first energy at which ε₁ rises through zero with an ε₂ under 2, or under 5 if that zero is sharp. The strongest peak of energy loss can lie far higher. Over 8 eV ε₁ often grazes zero, so the plasmon can be many eV wide, and another zero could have counted. Its energy hasn't been tested against measurement."], "structure": {"cell": {"a": 7.747, "c": 3.308}, "sites": [["Sc", "4g", 0.1608, 0.6608, 0], ["Pt", "4h", 0.3708, 0.8708, 0.5], ["Bi", "2b", 0, 0, 0.5]], "relaxed_in": "r²SCAN", "starting_structure": "a calculated one from the Alexandria database"}, "values": {"unscreened_plasma_energy_of_free_electrons_eV": 5.0, "least_unscreened_plasma_energy_over_polarisations_eV": 3.38, "polarisation_of_plasmon_and_onset": "along c", "lowest_plasmon_eV": 13.31, "interband_onset_eV": null, "reflectance_percent": {"450 nm": 53, "550 nm": 60, "633 nm": 66, "650 nm": 67}, "permittivity_at_633_nm": {"ε1": -6.5, "ε2": 20}, "interband_ε2": {"0.5 eV": 41, "0.75 eV": 36, "1 eV": 48, "1.25 eV": 38, "1.5 eV": 27, "2 eV": 19, "3 eV": 14, "5 eV": 10}, "plasmonic_quality_−ε1/ε2_at_633_nm": 0.33, "colour_CIELAB": {"L*": 82, "a*": 1, "b*": 7, "C*": 7}, "sunlight_absorbed_by_an_opaque_piece_percent": 36, "daylight_through_a_10_nm_film_percent": 24, "width_of_hyperbolic_range_eV": 0.0, "absorption_of_a_small_sphere_in_water_um2_per_um3": {"400 to 700 nm": 17, "700 to 1350 nm": 3.2}, "mean_interband_ε2_from_800_to_2500_nm": 39}, "ground_state": {"method": "r²SCAN", "program": "dft", "energy_above_hull_meV_per_atom": 94, "magnetic_order": "none"}, "notes_on_the_results": {"notes": ["The free electrons' plasma energy is 5.00 eV (3.4 across c and 7.2 along c). The plasmon is given for light polarised along c, where the crystal conducts best. That polarisation's ε₁ first rises through zero at 3.89 eV, but with an ε₂ of 8.5 that is too damped to count as a plasmon. The lowest zero that is sharp, or has little loss, is the plasmon at 13.31 eV.", "Up to 8 eV, the mean ε₂ of the transitions between bands has a local peak of 48 at 1.0 eV. For light polarised along c, the ε₂ of the transitions between bands is already over 1 at 0.3 eV, the lowest energy that is looked at, so no onset is given. A clear window, in which it stays under 1 just above the plasmon, is looked for only where the plasmon lies under 5 eV.", "At 633 nm, by axis, ε is −2.0 + 26i across c and −16 + 8.7i along c. Depending on the polarisation, it reflects 59% across c and 80% along c, a contrast of 21 points.", "The absorption of a small sphere of it in water has no strong, clear peak between 0.5 and 5 eV, but rises to 50 μm² per μm³ by 5 eV. The sphere's plasmon needs ε₁ near −3.5 and a small ε₂.", "From 0.50 eV to 1.85 eV, ε₁ is negative for one polarisation and positive for another, and that is the widest of several such stretches. But to count as hyperbolic it has to be larger in size than ε₂ in both, and no such range is 0.05 eV wide. Within that stretch it comes nearest at 0.76 eV, where ε is 29 + 36i across c and −76 + 55i along c."]}, "run_times": {"this_property": ["r²SCAN single point with independent-particle optics (10 atoms, 288 k-points, 144-point k-mesh for the optics, 176 bands, k·p interpolation between the k-points): 2.0 min on 4 vCPUs (AMD EPYC)."]}}